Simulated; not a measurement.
{"formula": "Mn", "space_group": "I-43m", "property": "orbital make-up of the electronic states", "method": {"name": "r²SCAN, with Löwdin's projections of the states", "program": "our DFT code", "known_error": "In our tests on 61 crystals, our DFT code and VASP agreed within 0.05 eV on a centre and 1 point on a share nine times in ten, but another choice of orbitals often changes a share by 10 to 60% of itself, and typically moves a centre by 0.1 eV, or by 0.3 for an early metal's d and 0.7 for a metal's p."}, "notes": ["Our DFT code projects the states on free atoms' orbitals, made orthogonal by Löwdin's method, and our own script averages over energy, so counts and shares are approximate.", "A shell's centre is the mean energy of the middle 80% of its filled states, over all its element's atoms, and its marks are the means around their 10% and 90% points. Its count includes its share of the bonds, so a formally empty shell has one too.", "Energies are from the Fermi level, and states are counted down to −12 eV. A shell may have gaps between its marks, so its centre is a mean and needn't be a level. Weight in a distant band can pull a mark far out, and the centre too.", "Densities of states are of both spins, and are converged to about 5%, except beside narrow peaks and in dips. Those at the Fermi level are averaged over about 0.1 eV, so beside a steep edge they take in its tail.", "The rest of the states lies in shells that aren't named, such as most elements' outer s, or in no orbital, as between the atoms. Most metals' empty p shells aren't projected on, so their neighbours' counts and shares take in part of that weight.", "The remaining notes are on the crystal's structure and ground state.", "A real form can lie above another if it is made at high pressure or temperature. DFT can also misrank two forms, as r²SCAN puts rutile above anatase, and hcp Co above bcc.", "r²SCAN can give a metal moments that are too large, or that the real one lacks, and can choose the wrong order.", "r²SCAN's large moments on Mn made several metals' volumes over 5% too large in our tests."], "caution": "The crystal's structure or ground state is in some doubt; see the notes after the results.", "values": {"filled_shells": {"Mn 3d": {"electrons_per_atom": 5.6, "centre_eV": -3.18, "lower_mark_eV": -4.6, "upper_mark_eV": -1.1}}, "states_at_the_fermi_level_per_eV_per_atom": 0.92, "mean_states_per_eV_per_atom_in_ranges_from_the_fermi_level": {"−1.5 to 0 eV": 0.69, "−0.3 to 0 eV": 0.56, "0 to 0.3 eV": 1.13, "0 to 1.5 eV": 1.2}, "shares_at_the_fermi_level_percent": {"Mn 3d": 83, "the rest": 17}, "states_at_the_fermi_level_per_eV_per_atom_of_its_element": {"Mn 3d": 0.77}}, "structure": {"cell": {"a": 9.396}, "sites": [["Mn", "2a", 0, 0, 0], ["Mn", "8c", 0.1697, 0.1697, 0.1697], ["Mn", "24g", 0.0966, 0.0966, 0.7104], ["Mn", "24g", 0.1417, 0.1417, 0.4574]], "relaxed_in": "r²SCAN", "starting_structure": "a measured one from the Crystallography Open Database"}, "ground_state": {"method": "r²SCAN", "program": "our DFT code", "energy_above_hull_meV_per_atom": 119, "magnetic_order": "ferrimagnetic"}, "notes_on_the_results": {"notes": ["Within 1.5 eV of the Fermi level the density of states, per eV and atom and averaged over about 0.1 eV, is highest (1.84) at +0.40 eV. It stays above half of that from −0.03 to +1.08 eV. Within 1.5 eV of the Fermi level it is lowest (0.31) at −0.30 eV.", "The remaining notes are on the crystal's structure and ground state.", "Its volume ends 17% larger than in the measured structure from which it began, which is beyond the usual error.", "Another structure of this formula, in space group Im-3m, lies 119 meV per atom below the crystal."]}, "run_times": {"this_property": ["Our DFT code, r²SCAN single point with density of states (29 atoms, 6×6×6 k-mesh, 10×10×10 k-mesh for the density of states, spin-polarised): 3.9 min on 16 vCPUs (AMD EPYC)."]}}